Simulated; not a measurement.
{"formula": "ScCo2Al", "space_group": "Pmma", "property": "Bader charges", "method": {"name": "r²SCAN, with Bader's analysis of the density", "program": "our DFT code", "known_error": "In our tests on over 100 crystals, our DFT code's and VASP's mean charges of an element differed by 0.01 e in the median, and by about 0.3 e at most, in perchlorates, where our DFT code's match a calculation with all the electrons."}, "notes": ["Sites are numbered by element in the order of the structure's list, and are given only where an element's atoms differ by 0.05 e or more.", "A Bader charge is not an oxidation state: in a salt it's usually smaller, and in an alloy it also counts how the atoms share the space.", "Our own script averages the atoms' charges, and gives any maximum of the density on a bond between two like atoms of a non-metal or metalloid to those atoms.", "Electrons between the atoms, as in an electride, count as an atom's unless the density has a maximum there.", "The remaining notes are on the crystal's structure and ground state.", "r²SCAN puts the magnetic metals Cr, Fe and Co too low in energy beside many of their compounds, so one that has been made can seem unstable, most of all where that element is among its competing phases.", "r²SCAN can give a metal moments that are too large, or that the real one lacks, and can choose the wrong order."], "caution": "The crystal's structure or ground state is in some doubt; see the notes after the results.", "structure": {"cell": {"a": 4.662, "b": 3.96, "c": 6.484}, "sites": [["Sc", "2e", 0.25, 0, 0.3059], ["Co", "2b", 0, 0.5, 0], ["Co", "2e", 0.25, 0, 0.8864], ["Al", "2f", 0.25, 0.5, 0.6459]], "relaxed_in": "r²SCAN", "starting_structure": "a guess, made by putting other elements into a known structure and scaling its cell"}, "values": {"mean_charges_e": {"Sc": 1.49, "Co": -0.85, "Al": 0.21}, "charges_of_unlike_sites_e": {"Co1": -0.53, "Co2": -1.17}, "mean_basin_volumes_Å3": {"Sc": 11.5, "Co": 15.6, "Al": 17.1}}, "ground_state": {"method": "r²SCAN", "program": "our DFT code", "energy_above_hull_meV_per_atom": 95, "magnetic_order": "ferromagnetic", "kind_of_order_is_decided_in_this_method": false}, "notes_on_the_results": {"notes": ["The remaining notes are on the crystal's structure and ground state.", "Another structure of this formula, one from the Materials Project in space group Fm-3m, lies 90 meV per atom below the crystal.", "The magnetic order is undecided, since the lowest states are too close to rank with confidence."]}, "run_times": {"this_property": ["Our DFT code, r²SCAN single point with Bader charges (8 atoms, 756 k-points, spin-polarised): 58 s on 16 vCPUs (Intel Xeon)."]}}